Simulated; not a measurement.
{"formula": "Rb3Nd2YO6", "space_group": "C2/m", "property": "band gap", "method": {"name": "HSE06, without phonons or spin–orbit coupling", "program": "our DFT code", "known_error": "In our tests on crystals other than halides to which it gave 4 to 6 eV, HSE06 missed 14 measured band gaps by 0.4 eV on average, nearly always too narrow, and 28 edges of absorption by as much, either way."}, "notes": ["Real 4f levels can lie within the gap, and absorb light below it.", "Coordinates of k are in the reciprocal axes of the conventional cell.", "The remaining notes are on the crystal's structure and ground state.", "Nd is calculated as trivalent, with its 4f electrons held in the core, so their moment and levels are left out. Its PAW file is pslibrary's, regenerated with an added f projector that was set by agreement with VASP."], "values": {"band_gap_eV": 4.91, "gap_type": "indirect", "valence_top_at": "Γ", "conduction_bottom_at": "zone-boundary point k = (0, 1, 0)", "least_direct_gap_eV": 4.96, "least_direct_gap_at": "zone-boundary point k = (0.5, 0.5, −0.5)"}, "structure": {"cell": {"a": 6.221, "b": 10.775, "c": 6.864, "beta": 107.58}, "sites": [["Rb", "2a", 0, 0, 0], ["Rb", "4g", 0, 0.3345, 0], ["Nd", "4h", 0, 0.1667, 0.5], ["Y", "2d", 0, 0.5, 0.5], ["O", "4i", 0.2375, 0, 0.6802], ["O", "8j", 0.2213, 0.3388, 0.6801]], "relaxed_in": "r²SCAN", "starting_structure": "a calculated one from the Alexandria database"}, "ground_state": {"method": "r²SCAN", "program": "our DFT code", "energy_above_hull_meV_per_atom": 5, "band_gap_eV": 3.92, "magnetic_order_without_4f_moments": "none"}, "run_times": {"this_property": ["Our DFT code, HSE06 single point with band energies (12 atoms, 3×3×3 k-mesh, bands at 8 k-points): 76 s on 16 vCPUs (Intel Xeon)."]}}